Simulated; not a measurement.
{"material": "amorphous Ta₀.₇Er₀.₃O₂.₂ on 4H-SiC", "family": "amorphous insulators on GaN and silicon carbide", "design": {"channel": "4H-SiC", "host": "Ta", "guest": "Er", "share": 0.3, "nitrogen": 0}, "what": "one periodic stack of amorphous Ta₀.₇Er₀.₃O₂.₂ and 4H-SiC(0001), with two interfaces", "formula": "Er9Ta21C120H24O78Si120", "method": "Quenched from the melt with the learned potential PET-MAD, and partly relaxed in r²SCAN (our DFT code) with the channel's inner planes held. The barriers use this stack's line-up, HSE06 edges for the channel, and dielectric-dependent PBE0 edges for the vibrating glass. The channel is two mirrored halves, whose backs are capped with hydrogen and face each other across a gap.", "check_against_measurements": {"summary": "Barriers for holes were compared with 18 photoemission values from three groups, mostly of simple oxides on GaN. A change of insulator within one group's values was 0.63 eV off, against 1.03 eV for predicting no change, but among the metal oxides alone it was hardly better than predicting no change. Barriers for electrons failed the same check (1.6 eV off, no better than no change), and oxynitrides, the interface's own dipole and the other properties are unchecked.", "properties": {"barrier for holes": {"bar": "missed, with an error in a change of 0.63 eV, where 0.5 was allowed and predicting no change gives 1.03", "least_change_taken_as_resolved": "0.65 eV"}}, "failed": {"barrier for electrons": "an error in a change of 1.63 eV, against a bar of 0.50 and 1.60 for predicting no change"}}, "known_limit": "Against 12 measured cases on GaN and SiC, ten of this method's conduction edges were within about 0.8 eV, as often high as low. MgO's was about 3 eV too low, and that of an oxide of Al and Ti 1.5 eV too high. So a change in the barrier for electrons between insulators was no better than predicting none. Where our DFT code holds a lanthanide's 4f shell in the core, it uses pslibrary's PAW files with an added f projector. That projector was set by agreement with VASP, so a repeat in VASP isn't wholly independent.", "caveats": ["The learned potential treated Er as Y. DFT has Er with its 4f shell in the core, so the edges leave out any 4f levels.", "By our own rule, a cell is partly crystallised if its cations' strongest Bragg peak is over half a perfect crystal's. Glassy ones have 0.15 to 0.4 of it, and some lie between.", "The hybrid's gaps of these glasses can miss those of real films by about 2 eV either way. Silica's is 9.9 eV against a measured 8.9 (Afanas'ev and Stesmans, 2000), and MgO's barriers on GaN are 2.3 eV for holes and 0.1 for electrons, against a measured 1.2 and 2.8 (Supardan and colleagues, 2019)."], "quench_ps": 13.8, "partly_crystallised": false, "strongest_bragg_peak_of_the_cations": 0.274, "barriers_ev": {"electrons": 0.723, "holes": 1.734}, "r2scan_gap_at_one_k_point_ev": 2.754, "largest_force_left_ev_angstrom": 0.501, "structure_from_learned_potential": {"lattice_angstrom": [[9.228, 5.328, 0.0], [-9.228, 5.328, 0.0], [0.0, 0.0, 46.491]], "sites_fractional": [["Si", 0.0053, 0.5013, 0.5903], ["Si", 0.167, 0.8393, 0.5895], ["Si", 0.0027, 0.0058, 0.5895], ["Si", 0.1667, 0.3314, 0.5874], ["Si", 0.3377, 0.667, 0.5903], ["Si", 0.3312, 0.1667, 0.5868], ["Si", 0.5019, 0.5038, 0.5883], ["Si", 0.6682, 0.8354, 0.5896], ["Si", 0.4971, 0.0035, 0.5896], ["Si", 0.6633, 0.3387, 0.591], ["Si", 0.837, 0.6703, 0.5894], ["Si", 0.8324, 0.1708, 0.5913], ["C", 0.1705, 0.6706, 0.5773], ["C", 0.3329, 0.0011, 0.5747], ["C", 0.1661, 0.1668, 0.5741], ["C", 0.3341, 0.5014, 0.5754], ["C", 0.501, 0.8363, 0.5768], ["C", 0.4994, 0.3359, 0.5755], ["C", 0.6697, 0.6697, 0.5756], ["C", 0.8338, 0.0035, 0.5769], ["C", 0.6654, 0.1713, 0.5773], ["C", 0.8353, 0.5011, 0.5772], ["C", 0.0002, 0.837, 0.5757], ["C", 1.0, 0.3342, 0.5758], ["Si", 0.1675, 0.6673, 0.5359], ["Si", 0.3331, 0.9998, 0.5348], ["Si", 0.1661, 0.1662, 0.5344], ["Si", 0.3334, 0.5004, 0.535], ["Si", 0.4999, 0.8338, 0.5357], ["Si", 0.5003, 0.3339, 0.5351], ["Si", 0.6676, 0.6675, 0.5352], ["Si", 0.8334, 0.0007, 0.5358], ["Si", 0.6665, 0.1678, 0.536], ["Si", 0.8336, 0.4998, 0.5359], ["Si", 0.9998, 0.834, 0.5353], ["Si", 0.9994, 0.3332, 0.5354], ["C", 0.1667, 0.5, 0.5219], ["C", 0.3333, 0.8333, 0.5219], ["C", 0.1667, 1.0, 0.5219], ["C", 0.3333, 0.3333, 0.5219], ["C", 0.5, 0.6667, 0.5219], ["C", 0.5, 0.1667, 0.5219], ["C", 0.6667, 0.5, 0.5219], ["C", 0.8333, 0.8333, 0.5219], ["C", 0.6667, 1.0, 0.5219], ["C", 0.8333, 0.3333, 0.5219], ["C", 0.0, 0.6667, 0.5219], ["C", 0.0, 0.1667, 0.5219], ["Si", 0.1667, 0.5, 0.4811], ["Si", 0.3333, 0.8333, 0.4811], ["Si", 0.1667, 1.0, 0.4811], ["Si", 0.3333, 0.3333, 0.4811], ["Si", 0.5, 0.6667, 0.4811], ["Si", 0.5, 0.1667, 0.4811], ["Si", 0.6667, 0.5, 0.4811], ["Si", 0.8333, 0.8333, 0.4811], ["Si", 0.6667, 1.0, 0.4811], ["Si", 0.8333, 0.3333, 0.4811], ["Si", 0.0, 0.6667, 0.4811], ["Si", 0.0, 0.1667, 0.4811], ["C", 0.1667, 0.6667, 0.4676], ["C", 0.3333, 0.0, 0.4676], ["C", 0.1667, 0.1667, 0.4676], ["C", 0.3333, 0.5, 0.4676], ["C", 0.5, 0.8333, 0.4676], ["C", 0.5, 0.3333, 0.4676], ["C", 0.6667, 0.6667, 0.4676], ["C", 0.8333, 0.0, 0.4676], ["C", 0.6667, 0.1667, 0.4676], ["C", 0.8333, 0.5, 0.4676], ["C", 0.0, 0.8333, 0.4676], ["C", 0.0, 0.3333, 0.4676], ["Si", 0.1667, 0.6667, 0.427], ["Si", 0.3333, 0.0, 0.427], ["Si", 0.1667, 0.1667, 0.427], ["Si", 0.3333, 0.5, 0.427], ["Si", 0.5, 0.8333, 0.427], ["Si", 0.5, 0.3333, 0.427], ["Si", 0.6667, 0.6667, 0.427], ["Si", 0.8333, 0.0, 0.427], ["Si", 0.6667, 0.1667, 0.427], ["Si", 0.8333, 0.5, 0.427], ["Si", 0.0, 0.8333, 0.427], ["Si", 0.0, 0.3333, 0.427], ["C", 1.0, 0.5, 0.4136], ["C", 0.1667, 0.8333, 0.4136], ["C", 0.0, 0.0, 0.4136], ["C", 0.1667, 0.3333, 0.4136], ["C", 0.3333, 0.6667, 0.4136], ["C", 0.3333, 0.1667, 0.4136], ["C", 0.5, 0.5, 0.4136], ["C", 0.6667, 0.8333, 0.4136], ["C", 0.5, 1.0, 0.4136], ["C", 0.6667, 0.3333, 0.4136], ["C", 0.8333, 0.6667, 0.4136], ["C", 0.8333, 0.1667, 0.4136], ["Si", 1.0, 0.5, 0.3728], ["Si", 0.1667, 0.8333, 0.3728], ["Si", 0.0, 0.0, 0.3728], ["Si", 0.1667, 0.3333, 0.3728], ["Si", 0.3333, 0.6667, 0.3728], ["Si", 0.3333, 0.1667, 0.3728], ["Si", 0.5, 0.5, 0.3728], ["Si", 0.6667, 0.8333, 0.3728], ["Si", 0.5, 1.0, 0.3728], ["Si", 0.6667, 0.3333, 0.3728], ["Si", 0.8333, 0.6667, 0.3728], ["Si", 0.8333, 0.1667, 0.3728], ["C", 0.1667, 0.6667, 0.3593], ["C", 0.3333, 0.0, 0.3593], ["C", 0.1667, 0.1667, 0.3593], ["C", 0.3333, 0.5, 0.3593], ["C", 0.5, 0.8333, 0.3593], ["C", 0.5, 0.3333, 0.3593], ["C", 0.6667, 0.6667, 0.3593], ["C", 0.8333, 0.0, 0.3593], ["C", 0.6667, 0.1667, 0.3593], ["C", 0.8333, 0.5, 0.3593], ["C", 0.0, 0.8333, 0.3593], ["C", 0.0, 0.3333, 0.3593], ["H", 0.1667, 0.6667, 0.3362], ["H", 0.3333, 0.0, 0.3362], ["H", 0.1667, 0.1667, 0.3362], ["H", 0.3333, 0.5, 0.3362], ["H", 0.5, 0.8333, 0.3362], ["H", 0.5, 0.3333, 0.3362], ["H", 0.6667, 0.6667, 0.3362], ["H", 0.8333, 0.0, 0.3362], ["H", 0.6667, 0.1667, 0.3362], ["H", 0.8333, 0.5, 0.3362], ["H", 0.0, 0.8333, 0.3362], ["H", 0.0, 0.3333, 0.3362], ["Si", 0.0004, 0.5054, 0.0006], ["Si", 0.1677, 0.8369, 0.0002], ["Si", 0.0055, 0.0026, 0.9983], ["Si", 0.1689, 0.3392, 0.998], ["Si", 0.3299, 0.6712, 0.9996], ["Si", 0.3355, 0.1706, 0.003], ["Si", 0.4974, 0.499, 0.0022], ["Si", 0.6598, 0.8253, 0.9988], ["Si", 0.5038, 0.0031, 0.9996], ["Si", 0.6626, 0.3318, 0.0009], ["Si", 0.825, 0.6632, 0.9983], ["Si", 0.8338, 0.1704, 0.9996], ["C", 0.1664, 0.6709, 0.0144], ["C", 0.3352, 0.0013, 0.0137], ["C", 0.166, 0.1707, 0.0134], ["C", 0.3313, 0.5038, 0.0131], ["C", 0.4993, 0.8347, 0.0131], ["C", 0.5002, 0.335, 0.0154], ["C", 0.6651, 0.6661, 0.0144], ["C", 0.8328, 0.9989, 0.0105], ["C", 0.6676, 0.1674, 0.0142], ["C", 0.8304, 0.5007, 0.013], ["C", 0.9967, 0.8318, 0.0119], ["C", 0.0011, 0.3359, 0.0125], ["Si", 0.1669, 0.6677, 0.0544], ["Si", 0.3339, 0.9996, 0.0543], ["Si", 0.1659, 0.1677, 0.054], ["Si", 0.3324, 0.5006, 0.054], ["Si", 0.4999, 0.8335, 0.0538], ["Si", 0.5004, 0.3338, 0.0551], ["Si", 0.6669, 0.6669, 0.0544], ["Si", 0.8332, 0.9996, 0.053], ["Si", 0.6669, 0.1666, 0.0543], ["Si", 0.8328, 0.5005, 0.0539], ["Si", 0.9989, 0.8326, 0.0534], ["Si", 0.0004, 0.3337, 0.0537], ["C", 0.1667, 0.5, 0.0676], ["C", 0.3333, 0.8333, 0.0676], ["C", 0.1667, 1.0, 0.0676], ["C", 0.3333, 0.3333, 0.0676], ["C", 0.5, 0.6667, 0.0676], ["C", 0.5, 0.1667, 0.0676], ["C", 0.6667, 0.5, 0.0676], ["C", 0.8333, 0.8333, 0.0676], ["C", 0.6667, 1.0, 0.0676], ["C", 0.8333, 0.3333, 0.0676], ["C", 0.0, 0.6667, 0.0676], ["C", 0.0, 0.1667, 0.0676], ["Si", 0.1667, 0.5, 0.1083], ["Si", 0.3333, 0.8333, 0.1083], ["Si", 0.1667, 1.0, 0.1083], ["Si", 0.3333, 0.3333, 0.1083], ["Si", 0.5, 0.6667, 0.1083], ["Si", 0.5, 0.1667, 0.1083], ["Si", 0.6667, 0.5, 0.1083], ["Si", 0.8333, 0.8333, 0.1083], ["Si", 0.6667, 1.0, 0.1083], ["Si", 0.8333, 0.3333, 0.1083], ["Si", 0.0, 0.6667, 0.1083], ["Si", 0.0, 0.1667, 0.1083], ["C", 0.1667, 0.6667, 0.1219], ["C", 0.3333, 0.0, 0.1219], ["C", 0.1667, 0.1667, 0.1219], ["C", 0.3333, 0.5, 0.1219], ["C", 0.5, 0.8333, 0.1219], ["C", 0.5, 0.3333, 0.1219], ["C", 0.6667, 0.6667, 0.1219], ["C", 0.8333, 0.0, 0.1219], ["C", 0.6667, 0.1667, 0.1219], ["C", 0.8333, 0.5, 0.1219], ["C", 0.0, 0.8333, 0.1219], ["C", 0.0, 0.3333, 0.1219], ["Si", 0.1667, 0.6667, 0.1625], ["Si", 0.3333, 0.0, 0.1625], ["Si", 0.1667, 0.1667, 0.1625], ["Si", 0.3333, 0.5, 0.1625], ["Si", 0.5, 0.8333, 0.1625], ["Si", 0.5, 0.3333, 0.1625], ["Si", 0.6667, 0.6667, 0.1625], ["Si", 0.8333, 0.0, 0.1625], ["Si", 0.6667, 0.1667, 0.1625], ["Si", 0.8333, 0.5, 0.1625], ["Si", 0.0, 0.8333, 0.1625], ["Si", 0.0, 0.3333, 0.1625], ["C", 1.0, 0.5, 0.1759], ["C", 0.1667, 0.8333, 0.1759], ["C", 0.0, 0.0, 0.1759], ["C", 0.1667, 0.3333, 0.1759], ["C", 0.3333, 0.6667, 0.1759], ["C", 0.3333, 0.1667, 0.1759], ["C", 0.5, 0.5, 0.1759], ["C", 0.6667, 0.8333, 0.1759], ["C", 0.5, 1.0, 0.1759], ["C", 0.6667, 0.3333, 0.1759], ["C", 0.8333, 0.6667, 0.1759], ["C", 0.8333, 0.1667, 0.1759], ["Si", 1.0, 0.5, 0.2166], ["Si", 0.1667, 0.8333, 0.2166], ["Si", 0.0, 0.0, 0.2166], ["Si", 0.1667, 0.3333, 0.2166], ["Si", 0.3333, 0.6667, 0.2166], ["Si", 0.3333, 0.1667, 0.2166], ["Si", 0.5, 0.5, 0.2166], ["Si", 0.6667, 0.8333, 0.2166], ["Si", 0.5, 1.0, 0.2166], ["Si", 0.6667, 0.3333, 0.2166], ["Si", 0.8333, 0.6667, 0.2166], ["Si", 0.8333, 0.1667, 0.2166], ["C", 0.1667, 0.6667, 0.2302], ["C", 0.3333, 0.0, 0.2302], ["C", 0.1667, 0.1667, 0.2302], ["C", 0.3333, 0.5, 0.2302], ["C", 0.5, 0.8333, 0.2302], ["C", 0.5, 0.3333, 0.2302], ["C", 0.6667, 0.6667, 0.2302], ["C", 0.8333, 0.0, 0.2302], ["C", 0.6667, 0.1667, 0.2302], ["C", 0.8333, 0.5, 0.2302], ["C", 0.0, 0.8333, 0.2302], ["C", 0.0, 0.3333, 0.2302], ["H", 0.1667, 0.6667, 0.2532], ["H", 0.3333, 0.0, 0.2532], ["H", 0.1667, 0.1667, 0.2532], ["H", 0.3333, 0.5, 0.2532], ["H", 0.5, 0.8333, 0.2532], ["H", 0.5, 0.3333, 0.2532], ["H", 0.6667, 0.6667, 0.2532], ["H", 0.8333, 0.0, 0.2532], ["H", 0.6667, 0.1667, 0.2532], ["H", 0.8333, 0.5, 0.2532], ["H", 0.0, 0.8333, 0.2532], ["H", 0.0, 0.3333, 0.2532], ["O", 0.0424, 0.0116, 0.9635], ["O", 0.3651, 0.9037, 0.7846], ["Ta", 0.4782, 0.9103, 0.8295], ["O", 0.2669, 0.8083, 0.6672], ["O", 0.8721, 0.396, 0.7449], ["O", 0.1135, 0.4963, 0.9186], ["O", 0.5256, 0.0122, 0.964], ["O", 0.7735, 0.5745, 0.8693], ["Ta", 0.6261, 0.6039, 0.9381], ["O", 0.6631, 0.3958, 0.6818], ["O", 0.1557, 0.997, 0.6682], ["O", 0.9419, 0.4199, 0.8653], ["O", 0.0731, 0.2896, 0.7412], ["Ta", 0.975, 0.8277, 0.6541], ["O", 0.199, 0.3655, 0.879], ["O", 0.3312, 0.6324, 0.7624], ["O", 0.3621, 0.6403, 0.6827], ["O", 0.1775, 0.8483, 0.9642], ["O", 0.5456, 0.8271, 0.7974], ["O", 0.5929, 0.4498, 0.9135], ["O", 0.3166, 0.6865, 0.9645], ["O", 0.5659, 0.1543, 0.7587], ["O", 0.6492, 0.313, 0.9662], ["Ta", 0.4068, 0.8351, 0.6974], ["Er", 0.0771, 0.5476, 0.8281], ["O", 0.598, 0.5915, 0.6728], ["O", 0.5162, 0.8861, 0.734], ["O", 0.0051, 0.4384, 0.6869], ["O", 0.4956, 0.4888, 0.9675], ["O", 0.5846, 0.8639, 0.6747], ["Ta", 0.1501, 0.6816, 0.939], ["O", 0.8547, 0.8742, 0.6721], ["O", 0.2848, 0.1437, 0.8688], ["Er", 0.7844, 0.8748, 0.8721], ["O", 0.0239, 0.9459, 0.8607], ["O", 0.6519, 0.359, 0.6263], ["O", 0.9051, 0.3214, 0.8127], ["O", 0.8267, 0.1737, 0.6258], ["O", 0.0162, 0.0196, 0.6249], ["Er", 0.8611, 0.4802, 0.6585], ["O", 0.9183, 0.1161, 0.8694], ["O", 0.1766, 0.1978, 0.918], ["O", 0.2329, 0.779, 0.7233], ["O", 0.6101, 0.2493, 0.868], ["Ta", 0.3421, 0.0003, 0.6536], ["O", 0.1155, 0.1866, 0.8232], ["Ta", 0.6415, 0.5436, 0.835], ["O", 0.9668, 0.6882, 0.6772], ["Ta", 0.1683, 0.9, 0.8708], ["O", 0.6599, 0.8251, 0.6249], ["O", 0.3396, 0.1725, 0.9683], ["O", 0.1792, 0.3538, 0.9627], ["O", 0.708, 0.7393, 0.8357], ["O", 0.6155, 0.9383, 0.8569], ["O", 0.6787, 0.7604, 0.9111], ["Er", 0.7432, 0.325, 0.7828], ["O", 0.6323, 0.7886, 0.9644], ["O", 0.3526, 0.651, 0.6257], ["O", 0.7933, 0.1444, 0.7037], ["O", 0.8524, 0.6768, 0.6248], ["Ta", 0.4807, 0.2811, 0.8867], ["O", 0.0669, 0.7028, 0.8626], ["O", 0.7905, 0.6495, 0.9629], ["O", 0.2011, 0.4554, 0.8049], ["O", 0.3372, 0.9411, 0.8488], ["O", 0.7846, 0.3481, 0.9145], ["Ta", 0.1933, 0.1902, 0.6531], ["O", 0.98, 0.6545, 0.9187], ["Ta", 0.8818, 0.5156, 0.8905], ["O", 0.3341, 0.6936, 0.8313], ["O", 0.0521, 0.2059, 0.6729], ["Ta", 0.5205, 0.6879, 0.6536], ["Er", 0.8087, 0.0465, 0.6637], ["O", 0.1667, 0.3161, 0.6222], ["Ta", 0.2232, 0.4092, 0.922], ["O", 0.3243, 0.1621, 0.6219], ["Er", 0.773, 0.1947, 0.8523], ["Ta", 0.1202, 0.1799, 0.8618], ["Ta", 0.5897, 0.0018, 0.7674], ["Er", 0.0237, 0.244, 0.7864], ["O", 0.0799, 0.6472, 0.7853], ["O", 0.413, 0.1493, 0.9181], ["O", 0.6484, 0.0477, 0.9131], ["Ta", 0.2399, 0.745, 0.7623], ["O", 0.8277, 0.1832, 0.9638], ["O", 0.4742, 0.0056, 0.6245], ["O", 0.5022, 0.5218, 0.8034], ["O", 0.5143, 0.5171, 0.6233], ["O", 0.3323, 0.3885, 0.6642], ["Er", 0.5056, 0.8287, 0.9306], ["Ta", 0.3911, 0.6092, 0.7999], ["O", 0.4116, 0.5617, 0.9224], ["O", 0.791, 0.1043, 0.7702], ["Ta", 0.2101, 0.0681, 0.9388], ["O", 0.4821, 0.4231, 0.8592], ["O", 0.1647, 0.8614, 0.6242], ["Ta", 0.5293, 0.3924, 0.6575], ["O", 0.7399, 0.4801, 0.8121], ["O", 0.3862, 0.1997, 0.6704], ["O", 0.0205, 0.4994, 0.6253], ["O", 0.2985, 0.7827, 0.9126], ["Er", 0.1744, 0.4744, 0.6566], ["O", 0.6078, 0.0965, 0.813], ["Ta", 0.6859, 0.1887, 0.9407], ["O", 0.1486, 0.9197, 0.91], ["O", 0.4731, 0.028, 0.6849], ["O", 0.0154, 0.5323, 0.9665], ["Ta", 0.9387, 0.3112, 0.7194]]}, "structure_after_r2scan": {"lattice_angstrom": [[9.228, 5.328, 0.0], [-9.228, 5.328, 0.0], [0.0, 0.0, 46.491]], "sites_fractional": [["Si", 0.0046, 0.5, 0.5906], ["Si", 0.167, 0.8361, 0.5894], ["Si", 0.0027, 0.004, 0.5902], ["Si", 0.1653, 0.3286, 0.5884], ["Si", 0.3389, 0.6659, 0.5899], ["Si", 0.332, 0.1656, 0.5871], ["Si", 0.5023, 0.5021, 0.5882], ["Si", 0.6692, 0.8343, 0.5896], ["Si", 0.4967, 0.0013, 0.5899], ["Si", 0.664, 0.337, 0.5906], ["Si", 0.8367, 0.6699, 0.5886], ["Si", 0.8323, 0.1697, 0.5925], ["C", 0.1706, 0.6685, 0.5774], ["C", 0.3329, 0.9996, 0.575], ["C", 0.1663, 0.1656, 0.5747], ["C", 0.3331, 0.4986, 0.5758], ["C", 0.502, 0.8355, 0.5769], ["C", 0.4998, 0.3344, 0.5756], ["C", 0.6688, 0.6686, 0.5755], ["C", 0.8343, 0.0031, 0.5775], ["C", 0.6656, 0.1691, 0.5778], ["C", 0.8354, 0.5003, 0.5772], ["C", 0.0016, 0.8367, 0.5757], ["C", 0.9994, 0.3325, 0.5765], ["Si", 0.1675, 0.6668, 0.5359], ["Si", 0.3331, 0.9995, 0.5349], ["Si", 0.166, 0.166, 0.5347], ["Si", 0.3329, 0.4996, 0.5352], ["Si", 0.5002, 0.8337, 0.5357], ["Si", 0.5002, 0.3335, 0.5351], ["Si", 0.6672, 0.6673, 0.5351], ["Si", 0.8336, 0.0007, 0.5361], ["Si", 0.6667, 0.1673, 0.5362], ["Si", 0.8337, 0.4994, 0.5359], ["Si", 0.0004, 0.8344, 0.5353], ["Si", 0.9993, 0.3327, 0.5358], ["C", 0.1667, 0.5, 0.5219], ["C", 0.3333, 0.8333, 0.5219], ["C", 0.1667, 1.0, 0.5219], ["C", 0.3333, 0.3333, 0.5219], ["C", 0.5, 0.6667, 0.5219], ["C", 0.5, 0.1667, 0.5219], ["C", 0.6667, 0.5, 0.5219], ["C", 0.8333, 0.8333, 0.5219], ["C", 0.6667, 1.0, 0.5219], ["C", 0.8333, 0.3333, 0.5219], ["C", 0.0, 0.6667, 0.5219], ["C", 0.0, 0.1667, 0.5219], ["Si", 0.1667, 0.5, 0.4811], ["Si", 0.3333, 0.8333, 0.4811], ["Si", 0.1667, 1.0, 0.4811], ["Si", 0.3333, 0.3333, 0.4811], ["Si", 0.5, 0.6667, 0.4811], ["Si", 0.5, 0.1667, 0.4811], ["Si", 0.6667, 0.5, 0.4811], ["Si", 0.8333, 0.8333, 0.4811], ["Si", 0.6667, 1.0, 0.4811], ["Si", 0.8333, 0.3333, 0.4811], ["Si", 0.0, 0.6667, 0.4811], ["Si", 0.0, 0.1667, 0.4811], ["C", 0.1667, 0.6667, 0.4676], ["C", 0.3333, 0.0, 0.4676], ["C", 0.1667, 0.1667, 0.4676], ["C", 0.3333, 0.5, 0.4676], ["C", 0.5, 0.8333, 0.4676], ["C", 0.5, 0.3333, 0.4676], ["C", 0.6667, 0.6667, 0.4676], ["C", 0.8333, 0.0, 0.4676], ["C", 0.6667, 0.1667, 0.4676], ["C", 0.8333, 0.5, 0.4676], ["C", 0.0, 0.8333, 0.4676], ["C", 0.0, 0.3333, 0.4676], ["Si", 0.1667, 0.6667, 0.427], ["Si", 0.3333, 0.0, 0.427], ["Si", 0.1667, 0.1667, 0.427], ["Si", 0.3333, 0.5, 0.427], ["Si", 0.5, 0.8333, 0.427], ["Si", 0.5, 0.3333, 0.427], ["Si", 0.6667, 0.6667, 0.427], ["Si", 0.8333, 0.0, 0.427], ["Si", 0.6667, 0.1667, 0.427], ["Si", 0.8333, 0.5, 0.427], ["Si", 0.0, 0.8333, 0.427], ["Si", 0.0, 0.3333, 0.427], ["C", 1.0, 0.5, 0.4136], ["C", 0.1667, 0.8333, 0.4136], ["C", 0.0, 0.0, 0.4136], ["C", 0.1667, 0.3333, 0.4136], ["C", 0.3333, 0.6667, 0.4136], ["C", 0.3333, 0.1667, 0.4136], ["C", 0.5, 0.5, 0.4136], ["C", 0.6667, 0.8333, 0.4136], ["C", 0.5, 1.0, 0.4136], ["C", 0.6667, 0.3333, 0.4136], ["C", 0.8333, 0.6667, 0.4136], ["C", 0.8333, 0.1667, 0.4136], ["Si", 1.0, 0.5, 0.3728], ["Si", 0.1667, 0.8333, 0.3728], ["Si", 0.0, 0.0, 0.3728], ["Si", 0.1667, 0.3333, 0.3728], ["Si", 0.3333, 0.6667, 0.3728], ["Si", 0.3333, 0.1667, 0.3728], ["Si", 0.5, 0.5, 0.3728], ["Si", 0.6667, 0.8333, 0.3728], ["Si", 0.5, 1.0, 0.3728], ["Si", 0.6667, 0.3333, 0.3728], ["Si", 0.8333, 0.6667, 0.3728], ["Si", 0.8333, 0.1667, 0.3728], ["C", 0.1667, 0.6667, 0.3593], ["C", 0.3333, 0.0, 0.3593], ["C", 0.1667, 0.1667, 0.3593], ["C", 0.3333, 0.5, 0.3593], ["C", 0.5, 0.8333, 0.3593], ["C", 0.5, 0.3333, 0.3593], ["C", 0.6667, 0.6667, 0.3593], ["C", 0.8333, 0.0, 0.3593], ["C", 0.6667, 0.1667, 0.3593], ["C", 0.8333, 0.5, 0.3593], ["C", 0.0, 0.8333, 0.3593], ["C", 0.0, 0.3333, 0.3593], ["H", 0.1667, 0.6667, 0.3362], ["H", 0.3333, 0.0, 0.3362], ["H", 0.1667, 0.1667, 0.3362], ["H", 0.3333, 0.5, 0.3362], ["H", 0.5, 0.8333, 0.3362], ["H", 0.5, 0.3333, 0.3362], ["H", 0.6667, 0.6667, 0.3362], ["H", 0.8333, 0.0, 0.3362], ["H", 0.6667, 0.1667, 0.3362], ["H", 0.8333, 0.5, 0.3362], ["H", 0.0, 0.8333, 0.3362], ["H", 0.0, 0.3333, 0.3362], ["Si", 0.9994, 0.5016, 0.0005], ["Si", 0.1649, 0.8327, 0.0015], ["Si", 0.9968, 0.9965, 0.9999], ["Si", 0.1676, 0.3362, 0.9972], ["Si", 0.3317, 0.6694, 0.9998], ["Si", 0.3349, 0.167, 0.0021], ["Si", 0.4976, 0.4966, 0.0017], ["Si", 0.6595, 0.8234, 0.9991], ["Si", 0.504, 0.9999, 0.999], ["Si", 0.6641, 0.3287, 0.0006], ["Si", 0.825, 0.6604, 0.9987], ["Si", 0.8305, 0.1675, 0.9989], ["C", 0.1659, 0.6672, 0.0143], ["C", 0.3345, 0.9987, 0.0133], ["C", 0.1647, 0.1671, 0.0125], ["C", 0.3311, 0.5009, 0.0126], ["C", 0.4988, 0.8323, 0.0132], ["C", 0.4991, 0.3316, 0.0146], ["C", 0.6645, 0.6634, 0.0143], ["C", 0.8296, 0.9969, 0.0114], ["C", 0.6657, 0.1644, 0.0143], ["C", 0.8313, 0.4986, 0.0129], ["C", 0.9951, 0.8292, 0.0128], ["C", 0.0005, 0.3334, 0.012], ["Si", 0.1668, 0.6668, 0.0545], ["Si", 0.3343, 0.9996, 0.0542], ["Si", 0.1659, 0.1673, 0.0537], ["Si", 0.3324, 0.5002, 0.0537], ["Si", 0.4999, 0.8332, 0.0538], ["Si", 0.5, 0.3329, 0.0547], ["Si", 0.6667, 0.6663, 0.0543], ["Si", 0.8322, 0.9992, 0.0533], ["Si", 0.6664, 0.1658, 0.0542], ["Si", 0.8328, 0.4999, 0.0538], ["Si", 0.9983, 0.8318, 0.0539], ["Si", 0.0003, 0.3332, 0.0534], ["C", 0.1667, 0.5, 0.0676], ["C", 0.3333, 0.8333, 0.0676], ["C", 0.1667, 1.0, 0.0676], ["C", 0.3333, 0.3333, 0.0676], ["C", 0.5, 0.6667, 0.0676], ["C", 0.5, 0.1667, 0.0676], ["C", 0.6667, 0.5, 0.0676], ["C", 0.8333, 0.8333, 0.0676], ["C", 0.6667, 1.0, 0.0676], ["C", 0.8333, 0.3333, 0.0676], ["C", 0.0, 0.6667, 0.0676], ["C", 0.0, 0.1667, 0.0676], ["Si", 0.1667, 0.5, 0.1083], ["Si", 0.3333, 0.8333, 0.1083], ["Si", 0.1667, 1.0, 0.1083], ["Si", 0.3333, 0.3333, 0.1083], ["Si", 0.5, 0.6667, 0.1083], ["Si", 0.5, 0.1667, 0.1083], ["Si", 0.6667, 0.5, 0.1083], ["Si", 0.8333, 0.8333, 0.1083], ["Si", 0.6667, 1.0, 0.1083], ["Si", 0.8333, 0.3333, 0.1083], ["Si", 0.0, 0.6667, 0.1083], ["Si", 0.0, 0.1667, 0.1083], ["C", 0.1667, 0.6667, 0.1219], ["C", 0.3333, 0.0, 0.1219], ["C", 0.1667, 0.1667, 0.1219], ["C", 0.3333, 0.5, 0.1219], ["C", 0.5, 0.8333, 0.1219], ["C", 0.5, 0.3333, 0.1219], ["C", 0.6667, 0.6667, 0.1219], ["C", 0.8333, 0.0, 0.1219], ["C", 0.6667, 0.1667, 0.1219], ["C", 0.8333, 0.5, 0.1219], ["C", 0.0, 0.8333, 0.1219], ["C", 0.0, 0.3333, 0.1219], ["Si", 0.1667, 0.6667, 0.1625], ["Si", 0.3333, 0.0, 0.1625], ["Si", 0.1667, 0.1667, 0.1625], ["Si", 0.3333, 0.5, 0.1625], ["Si", 0.5, 0.8333, 0.1625], ["Si", 0.5, 0.3333, 0.1625], ["Si", 0.6667, 0.6667, 0.1625], ["Si", 0.8333, 0.0, 0.1625], ["Si", 0.6667, 0.1667, 0.1625], ["Si", 0.8333, 0.5, 0.1625], ["Si", 0.0, 0.8333, 0.1625], ["Si", 0.0, 0.3333, 0.1625], ["C", 1.0, 0.5, 0.1759], ["C", 0.1667, 0.8333, 0.1759], ["C", 0.0, 0.0, 0.1759], ["C", 0.1667, 0.3333, 0.1759], ["C", 0.3333, 0.6667, 0.1759], ["C", 0.3333, 0.1667, 0.1759], ["C", 0.5, 0.5, 0.1759], ["C", 0.6667, 0.8333, 0.1759], ["C", 0.5, 1.0, 0.1759], ["C", 0.6667, 0.3333, 0.1759], ["C", 0.8333, 0.6667, 0.1759], ["C", 0.8333, 0.1667, 0.1759], ["Si", 1.0, 0.5, 0.2166], ["Si", 0.1667, 0.8333, 0.2166], ["Si", 0.0, 0.0, 0.2166], ["Si", 0.1667, 0.3333, 0.2166], ["Si", 0.3333, 0.6667, 0.2166], ["Si", 0.3333, 0.1667, 0.2166], ["Si", 0.5, 0.5, 0.2166], ["Si", 0.6667, 0.8333, 0.2166], ["Si", 0.5, 1.0, 0.2166], ["Si", 0.6667, 0.3333, 0.2166], ["Si", 0.8333, 0.6667, 0.2166], ["Si", 0.8333, 0.1667, 0.2166], ["C", 0.1667, 0.6667, 0.2302], ["C", 0.3333, 0.0, 0.2302], ["C", 0.1667, 0.1667, 0.2302], ["C", 0.3333, 0.5, 0.2302], ["C", 0.5, 0.8333, 0.2302], ["C", 0.5, 0.3333, 0.2302], ["C", 0.6667, 0.6667, 0.2302], ["C", 0.8333, 0.0, 0.2302], ["C", 0.6667, 0.1667, 0.2302], ["C", 0.8333, 0.5, 0.2302], ["C", 0.0, 0.8333, 0.2302], ["C", 0.0, 0.3333, 0.2302], ["H", 0.1667, 0.6667, 0.2532], ["H", 0.3333, 0.0, 0.2532], ["H", 0.1667, 0.1667, 0.2532], ["H", 0.3333, 0.5, 0.2532], ["H", 0.5, 0.8333, 0.2532], ["H", 0.5, 0.3333, 0.2532], ["H", 0.6667, 0.6667, 0.2532], ["H", 0.8333, 0.0, 0.2532], ["H", 0.6667, 0.1667, 0.2532], ["H", 0.8333, 0.5, 0.2532], ["H", 0.0, 0.8333, 0.2532], ["H", 0.0, 0.3333, 0.2532], ["O", 0.0092, 0.9885, 0.9642], ["O", 0.3867, 0.8698, 0.7873], ["Ta", 0.4983, 0.8671, 0.8327], ["O", 0.2723, 0.7996, 0.6691], ["O", 0.9295, 0.3545, 0.743], ["O", 0.1165, 0.4941, 0.916], ["O", 0.5224, 0.0015, 0.9635], ["O", 0.8139, 0.5388, 0.8681], ["Ta", 0.6336, 0.5938, 0.9379], ["O", 0.6571, 0.3762, 0.6817], ["O", 0.1555, 0.9792, 0.6677], ["O", 0.9619, 0.3744, 0.8642], ["O", 0.0907, 0.2182, 0.7405], ["Ta", 0.9788, 0.7932, 0.6543], ["O", 0.2047, 0.341, 0.8779], ["O", 0.3667, 0.6044, 0.7623], ["O", 0.37, 0.6341, 0.6819], ["O", 0.1648, 0.8356, 0.9653], ["O", 0.5685, 0.7924, 0.7994], ["O", 0.6124, 0.4544, 0.9121], ["O", 0.3214, 0.687, 0.964], ["O", 0.6117, 0.1446, 0.7631], ["O", 0.6574, 0.3132, 0.9662], ["Ta", 0.4224, 0.8302, 0.6986], ["Er", 0.1121, 0.4969, 0.8287], ["O", 0.5958, 0.5773, 0.6731], ["O", 0.5246, 0.8699, 0.7362], ["O", 0.0163, 0.4019, 0.6856], ["O", 0.4976, 0.4844, 0.967], ["O", 0.5948, 0.8561, 0.6753], ["Ta", 0.1573, 0.6787, 0.941], ["O", 0.8622, 0.8462, 0.6723], ["O", 0.3343, 0.1603, 0.8719], ["Er", 0.8177, 0.8477, 0.8746], ["O", 0.071, 0.9168, 0.8694], ["O", 0.6528, 0.3515, 0.6264], ["O", 0.936, 0.2818, 0.8116], ["O", 0.827, 0.1735, 0.6277], ["O", 0.015, 0.0186, 0.626], ["Er", 0.8488, 0.414, 0.6601], ["O", 0.9388, 0.0782, 0.8701], ["O", 0.1695, 0.1814, 0.9182], ["O", 0.2489, 0.7539, 0.7254], ["O", 0.6402, 0.226, 0.8633], ["Ta", 0.3436, 0.9894, 0.6549], ["O", 0.1338, 0.1436, 0.8254], ["Ta", 0.7002, 0.536, 0.832], ["O", 0.9549, 0.6357, 0.6737], ["Ta", 0.2019, 0.8409, 0.8796], ["O", 0.6662, 0.826, 0.6253], ["O", 0.3345, 0.1607, 0.9664], ["O", 0.1789, 0.3482, 0.9614], ["O", 0.7738, 0.7317, 0.8359], ["O", 0.6369, 0.8963, 0.8595], ["O", 0.686, 0.7527, 0.9119], ["Er", 0.8067, 0.3198, 0.78], ["O", 0.6339, 0.7866, 0.9647], ["O", 0.359, 0.653, 0.6255], ["O", 0.8041, 0.1079, 0.7024], ["O", 0.85, 0.6819, 0.6234], ["Ta", 0.5293, 0.2808, 0.8837], ["O", 0.1076, 0.6553, 0.8623], ["O", 0.7988, 0.6474, 0.963], ["O", 0.2356, 0.4123, 0.8033], ["O", 0.3611, 0.9038, 0.8539], ["O", 0.8112, 0.3514, 0.9152], ["Ta", 0.1923, 0.1766, 0.6536], ["O", 0.0236, 0.6797, 0.9123], ["Ta", 0.9329, 0.4949, 0.8893], ["O", 0.3611, 0.6493, 0.8322], ["O", 0.052, 0.175, 0.6773], ["Ta", 0.5253, 0.6792, 0.6533], ["Er", 0.8203, 0.0177, 0.6604], ["O", 0.1615, 0.3106, 0.6236], ["Ta", 0.2223, 0.3963, 0.9199], ["O", 0.3278, 0.1615, 0.6225], ["Er", 0.7952, 0.1577, 0.8515], ["Ta", 0.1454, 0.1458, 0.8642], ["Ta", 0.6155, 0.9799, 0.7708], ["Er", 0.0519, 0.1992, 0.7859], ["O", 0.1143, 0.5995, 0.7865], ["O", 0.5093, 0.1724, 0.9176], ["O", 0.6715, 0.038, 0.9139], ["Ta", 0.271, 0.7132, 0.7634], ["O", 0.8205, 0.1769, 0.9641], ["O", 0.4735, 0.9994, 0.6251], ["O", 0.5572, 0.5127, 0.801], ["O", 0.5152, 0.5134, 0.6235], ["O", 0.3293, 0.3774, 0.6642], ["Er", 0.524, 0.8298, 0.9304], ["Ta", 0.4247, 0.5753, 0.7995], ["O", 0.4083, 0.546, 0.9212], ["O", 0.8141, 0.0601, 0.7724], ["Ta", 0.1804, 0.0491, 0.9426], ["O", 0.5385, 0.4274, 0.8557], ["O", 0.1644, 0.8502, 0.6246], ["Ta", 0.528, 0.3816, 0.6573], ["O", 0.7982, 0.4707, 0.809], ["O", 0.3821, 0.1883, 0.6715], ["O", 0.0176, 0.4959, 0.6258], ["O", 0.3066, 0.7784, 0.9103], ["Er", 0.185, 0.4829, 0.6545], ["O", 0.6277, 0.0495, 0.8153], ["Ta", 0.6755, 0.1819, 0.9381], ["O", 0.2158, 0.9516, 0.9146], ["O", 0.4768, 0.0203, 0.6867], ["O", 0.0183, 0.5314, 0.9655], ["Ta", 0.9751, 0.2569, 0.7155]]}, "definitions": "The barrier for holes is the channel's valence edge less the insulator's, and that for electrons is the insulator's conduction edge less the channel's. By our own rule, the glass's valence edge passes over one filled level for every 20 anions, which in oxides usually puts it 0.2 to 0.7 eV under the highest, and with nitrogen can put it further. Its conduction edge passes over up to as many empty levels that are spread over fewer than ten atoms.", "run_times": ["r²SCAN and HSE06 on the channel's crystal in our DFT code (8 atoms): 8 s on 16 vCPUs (Intel Xeon).", "melt, quench and vibrations of the glass with PET-MAD, 6 runs (96 atoms): 1,854 to 4,961 s each on 4 vCPUs (AMD EPYC).", "r²SCAN relaxation of the glass in our DFT code, 6 runs (96 atoms): 198 to 1,386 s each on 16 vCPUs (Intel Xeon).", "levels of the glass in our DFT code, once with HSE06 and twice with dielectric-dependent PBE0, 6 runs (96 atoms): 283 to 347 s each on 16 vCPUs (AMD EPYC, Intel Xeon).", "melt and quench of the insulator on the channel with PET-MAD, 10 runs (276 atoms): 1,160 to 1,744 s each on 16 vCPUs (AMD EPYC, Intel Xeon).", "r²SCAN relaxation of the stack in our DFT code, 10 runs (372 atoms): 290 to 573 s each on 16 vCPUs (Intel Xeon)."]}